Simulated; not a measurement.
{"material": "amorphous Mg₀.₇Si₀.₃O₁.₃ on GaN", "family": "amorphous insulators on GaN and silicon carbide", "design": {"channel": "GaN", "host": "Mg", "guest": "Si", "share": 0.3, "nitrogen": 0}, "what": "one periodic stack of amorphous Mg₀.₇Si₀.₃O₁.₃ and GaN(0001), with two interfaces", "formula": "Ga120Mg40H18N120O83Si17", "method": "Quenched from the melt with the learned potential PET-MAD, and partly relaxed in r²SCAN with the channel's inner planes held. The barriers use this stack's line-up, HSE06 edges for the channel, and dielectric-dependent PBE0 edges for the vibrating glass. The channel is two mirrored halves, whose backs are capped with hydrogen and face each other across a gap.", "check_against_measurements": {"summary": "Barriers for holes were compared with 18 photoemission values from three groups, mostly of simple oxides on GaN. A change of insulator within one group's values was 0.63 eV off, against 1.03 eV for predicting no change, but among the metal oxides alone it was hardly better than predicting no change. Barriers for electrons failed the same check (1.6 eV off, no better than no change), and oxynitrides, the interface's own dipole and the other properties are unchecked.", "properties": {"barrier for holes": {"bar": "missed, with an error in a change of 0.63 eV, where 0.5 was allowed and predicting no change gives 1.03", "least_change_taken_as_resolved": "0.65 eV"}}, "failed": {"barrier for electrons": "an error in a change of 1.63 eV, against a bar of 0.50 and 1.60 for predicting no change"}}, "known_limit": "Against 12 measured cases on GaN and SiC, ten of this method's conduction edges were within about 0.8 eV, as often high as low. MgO's was about 3 eV too low, and that of an oxide of Al and Ti 1.5 eV too high. So a change in the barrier for electrons between insulators was no better than predicting none.", "caveats": ["By our own rule, a cell is partly crystallised if its cations' strongest Bragg peak is over half a perfect crystal's. Glassy ones have 0.15 to 0.4 of it, and some lie between.", "The hybrid's gaps of these glasses can miss those of real films by about 2 eV either way. Silica's is 9.9 eV against a measured 8.9 (Afanas'ev and Stesmans, 2000), and MgO's barriers on GaN are 2.3 eV for holes and 0.1 for electrons, against a measured 1.2 and 2.8 (Supardan and colleagues, 2019)."], "why_null": "On GaN, this method put the conduction edge about 3 eV too low for MgO, and 1.5 eV too high for an oxide of Al and Ti, so it gives no barrier for electrons for insulators like those.", "against_photoemission": "This very pair wasn't compared. In the check's MgO on GaN, the insulator's conduction edge over the channel's valence edge is 2.91 eV below one group's measured value, and the barrier for holes is 1.12 eV above one group's measured value. This design may miss by another amount.", "quench_ps": 13.8, "partly_crystallised": false, "strongest_bragg_peak_of_the_cations": 0.228, "barriers_ev": {"electrons": null, "holes": 1.327}, "r2scan_gap_at_one_k_point_ev": 2.045, "largest_force_left_ev_angstrom": 0.101, "structure_from_learned_potential": {"lattice_angstrom": [[9.567, 5.524, 0.0], [-9.567, 5.524, 0.0], [0.0, 0.0, 46.138]], "sites_fractional": [["Ga", 0.9867, 0.4924, 0.6103], ["Ga", 0.161, 0.8317, 0.6089], ["Ga", 0.9988, 0.0007, 0.6083], ["Ga", 0.1644, 0.3292, 0.6098], ["Ga", 0.3344, 0.6643, 0.6054], ["Ga", 0.3396, 0.1661, 0.6101], ["Ga", 0.4962, 0.4983, 0.6097], ["Ga", 0.6691, 0.8354, 0.6059], ["Ga", 0.4964, 0.9915, 0.6081], ["Ga", 0.662, 0.3323, 0.6004], ["Ga", 0.8284, 0.6683, 0.6072], ["Ga", 0.8327, 0.166, 0.6079], ["N", 0.1586, 0.6606, 0.5969], ["N", 0.3311, 0.9944, 0.5948], ["N", 0.1709, 0.165, 0.5956], ["N", 0.3275, 0.4927, 0.594], ["N", 0.5006, 0.8333, 0.5918], ["N", 0.4976, 0.3336, 0.5929], ["N", 0.662, 0.6643, 0.594], ["N", 0.8351, 0.0034, 0.593], ["N", 0.6634, 0.1636, 0.5954], ["N", 0.8298, 0.5008, 0.5932], ["N", 0.9969, 0.8336, 0.5944], ["N", 0.9986, 0.3351, 0.5949], ["Ga", 0.1653, 0.6659, 0.5527], ["Ga", 0.333, 0.9995, 0.5524], ["Ga", 0.1676, 0.1667, 0.5528], ["Ga", 0.3324, 0.4981, 0.552], ["Ga", 0.5004, 0.8336, 0.5507], ["Ga", 0.4974, 0.3334, 0.5509], ["Ga", 0.6654, 0.6658, 0.5518], ["Ga", 0.834, 0.0003, 0.5513], ["Ga", 0.6663, 0.1642, 0.5513], ["Ga", 0.8349, 0.5018, 0.5507], ["Ga", 0.0001, 0.8343, 0.5519], ["Ga", 0.0009, 0.3343, 0.5524], ["N", 0.0, 0.5, 0.538], ["N", 0.1667, 0.8333, 0.538], ["N", 0.0, 0.0, 0.538], ["N", 0.1667, 0.3333, 0.538], ["N", 0.3333, 0.6667, 0.538], ["N", 0.3333, 0.1667, 0.538], ["N", 0.5, 0.5, 0.538], ["N", 0.6667, 0.8333, 0.538], ["N", 0.5, 0.0, 0.538], ["N", 0.6667, 0.3333, 0.538], ["N", 0.8333, 0.6667, 0.538], ["N", 0.8333, 0.1667, 0.538], ["Ga", 0.0, 0.5, 0.4955], ["Ga", 0.1667, 0.8333, 0.4955], ["Ga", 0.0, 0.0, 0.4955], ["Ga", 0.1667, 0.3333, 0.4955], ["Ga", 0.3333, 0.6667, 0.4955], ["Ga", 0.3333, 0.1667, 0.4955], ["Ga", 0.5, 0.5, 0.4955], ["Ga", 0.6667, 0.8333, 0.4955], ["Ga", 0.5, 0.0, 0.4955], ["Ga", 0.6667, 0.3333, 0.4955], ["Ga", 0.8333, 0.6667, 0.4955], ["Ga", 0.8333, 0.1667, 0.4955], ["N", 0.1667, 0.6667, 0.4817], ["N", 0.3333, 1.0, 0.4817], ["N", 0.1667, 0.1667, 0.4817], ["N", 0.3333, 0.5, 0.4817], ["N", 0.5, 0.8333, 0.4817], ["N", 0.5, 0.3333, 0.4817], ["N", 0.6667, 0.6667, 0.4817], ["N", 0.8333, 1.0, 0.4817], ["N", 0.6667, 0.1667, 0.4817], ["N", 0.8333, 0.5, 0.4817], ["N", 0.0, 0.8333, 0.4817], ["N", 1.0, 0.3333, 0.4817], ["Ga", 0.1667, 0.6667, 0.4393], ["Ga", 0.3333, 1.0, 0.4393], ["Ga", 0.1667, 0.1667, 0.4393], ["Ga", 0.3333, 0.5, 0.4393], ["Ga", 0.5, 0.8333, 0.4393], ["Ga", 0.5, 0.3333, 0.4393], ["Ga", 0.6667, 0.6667, 0.4393], ["Ga", 0.8333, 1.0, 0.4393], ["Ga", 0.6667, 0.1667, 0.4393], ["Ga", 0.8333, 0.5, 0.4393], ["Ga", 0.0, 0.8333, 0.4393], ["Ga", 1.0, 0.3333, 0.4393], ["N", 0.0, 0.5, 0.4254], ["N", 0.1667, 0.8333, 0.4254], ["N", 0.0, 0.0, 0.4254], ["N", 0.1667, 0.3333, 0.4254], ["N", 0.3333, 0.6667, 0.4254], ["N", 0.3333, 0.1667, 0.4254], ["N", 0.5, 0.5, 0.4254], ["N", 0.6667, 0.8333, 0.4254], ["N", 0.5, 0.0, 0.4254], ["N", 0.6667, 0.3333, 0.4254], ["N", 0.8333, 0.6667, 0.4254], ["N", 0.8333, 0.1667, 0.4254], ["Ga", 0.0, 0.5, 0.383], ["Ga", 0.1667, 0.8333, 0.383], ["Ga", 0.0, 0.0, 0.383], ["Ga", 0.1667, 0.3333, 0.383], ["Ga", 0.3333, 0.6667, 0.383], ["Ga", 0.3333, 0.1667, 0.383], ["Ga", 0.5, 0.5, 0.383], ["Ga", 0.6667, 0.8333, 0.383], ["Ga", 0.5, 0.0, 0.383], ["Ga", 0.6667, 0.3333, 0.383], ["Ga", 0.8333, 0.6667, 0.383], ["Ga", 0.8333, 0.1667, 0.383], ["N", 0.1667, 0.6667, 0.3691], ["N", 0.3333, 1.0, 0.3691], ["N", 0.1667, 0.1667, 0.3691], ["N", 0.3333, 0.5, 0.3691], ["N", 0.5, 0.8333, 0.3691], ["N", 0.5, 0.3333, 0.3691], ["N", 0.6667, 0.6667, 0.3691], ["N", 0.8333, 1.0, 0.3691], ["N", 0.6667, 0.1667, 0.3691], ["N", 0.8333, 0.5, 0.3691], ["N", 0.0, 0.8333, 0.3691], ["N", 1.0, 0.3333, 0.3691], ["H", 0.3333, 1.0, 0.347], ["H", 0.1667, 0.1667, 0.347], ["H", 0.3333, 0.5, 0.347], ["H", 0.5, 0.8333, 0.347], ["H", 0.6667, 0.6667, 0.347], ["H", 0.6667, 0.1667, 0.347], ["H", 0.8333, 0.5, 0.347], ["H", 0.0, 0.8333, 0.347], ["H", 1.0, 0.3333, 0.347], ["Ga", 0.9992, 0.4977, 0.9993], ["Ga", 0.1686, 0.8377, 0.0009], ["Ga", 0.0013, 0.0046, 0.9997], ["Ga", 0.1728, 0.3388, 0.9993], ["Ga", 0.3356, 0.6713, 0.9989], ["Ga", 0.3377, 0.1717, 0.0023], ["Ga", 0.5022, 0.5023, 0.002], ["Ga", 0.6666, 0.8356, 0.0009], ["Ga", 0.5022, 0.0033, 0.9992], ["Ga", 0.6677, 0.3365, 0.004], ["Ga", 0.8406, 0.6724, 0.9996], ["Ga", 0.8365, 0.1699, 0.9998], ["N", 0.1658, 0.6671, 0.013], ["N", 0.3356, 0.0042, 0.0141], ["N", 0.1698, 0.1708, 0.0137], ["N", 0.3372, 0.5054, 0.0136], ["N", 0.4999, 0.8357, 0.0141], ["N", 0.5013, 0.3371, 0.0158], ["N", 0.6694, 0.6683, 0.0138], ["N", 0.8343, 0.0029, 0.0138], ["N", 0.6696, 0.1691, 0.0141], ["N", 0.837, 0.5037, 0.014], ["N", 0.0036, 0.8397, 0.0144], ["N", 0.0042, 0.3351, 0.0138], ["Ga", 0.1666, 0.6664, 0.0558], ["Ga", 0.3338, 0.0001, 0.0565], ["Ga", 0.1665, 0.1671, 0.0563], ["Ga", 0.3334, 0.5009, 0.0562], ["Ga", 0.4997, 0.8334, 0.0562], ["Ga", 0.4999, 0.3338, 0.0577], ["Ga", 0.6675, 0.6672, 0.0563], ["Ga", 0.8337, 0.0005, 0.0562], ["Ga", 0.667, 0.1658, 0.0565], ["Ga", 0.835, 0.5015, 0.0565], ["Ga", 0.0006, 0.8344, 0.0564], ["Ga", 0.0006, 0.3336, 0.0561], ["N", 0.0, 0.5, 0.0702], ["N", 0.1667, 0.8333, 0.0702], ["N", 0.0, 0.0, 0.0702], ["N", 0.1667, 0.3333, 0.0702], ["N", 0.3333, 0.6667, 0.0702], ["N", 0.3333, 0.1667, 0.0702], ["N", 0.5, 0.5, 0.0702], ["N", 0.6667, 0.8333, 0.0702], ["N", 0.5, 0.0, 0.0702], ["N", 0.6667, 0.3333, 0.0702], ["N", 0.8333, 0.6667, 0.0702], ["N", 0.8333, 0.1667, 0.0702], ["Ga", 0.0, 0.5, 0.1126], ["Ga", 0.1667, 0.8333, 0.1126], ["Ga", 0.0, 0.0, 0.1126], ["Ga", 0.1667, 0.3333, 0.1126], ["Ga", 0.3333, 0.6667, 0.1126], ["Ga", 0.3333, 0.1667, 0.1126], ["Ga", 0.5, 0.5, 0.1126], ["Ga", 0.6667, 0.8333, 0.1126], ["Ga", 0.5, 0.0, 0.1126], ["Ga", 0.6667, 0.3333, 0.1126], ["Ga", 0.8333, 0.6667, 0.1126], ["Ga", 0.8333, 0.1667, 0.1126], ["N", 0.1667, 0.6667, 0.1265], ["N", 0.3333, 1.0, 0.1265], ["N", 0.1667, 0.1667, 0.1265], ["N", 0.3333, 0.5, 0.1265], ["N", 0.5, 0.8333, 0.1265], ["N", 0.5, 0.3333, 0.1265], ["N", 0.6667, 0.6667, 0.1265], ["N", 0.8333, 1.0, 0.1265], ["N", 0.6667, 0.1667, 0.1265], ["N", 0.8333, 0.5, 0.1265], ["N", 0.0, 0.8333, 0.1265], ["N", 1.0, 0.3333, 0.1265], ["Ga", 0.1667, 0.6667, 0.1689], ["Ga", 0.3333, 1.0, 0.1689], ["Ga", 0.1667, 0.1667, 0.1689], ["Ga", 0.3333, 0.5, 0.1689], ["Ga", 0.5, 0.8333, 0.1689], ["Ga", 0.5, 0.3333, 0.1689], ["Ga", 0.6667, 0.6667, 0.1689], ["Ga", 0.8333, 1.0, 0.1689], ["Ga", 0.6667, 0.1667, 0.1689], ["Ga", 0.8333, 0.5, 0.1689], ["Ga", 0.0, 0.8333, 0.1689], ["Ga", 1.0, 0.3333, 0.1689], ["N", 0.0, 0.5, 0.1827], ["N", 0.1667, 0.8333, 0.1827], ["N", 0.0, 0.0, 0.1827], ["N", 0.1667, 0.3333, 0.1827], ["N", 0.3333, 0.6667, 0.1827], ["N", 0.3333, 0.1667, 0.1827], ["N", 0.5, 0.5, 0.1827], ["N", 0.6667, 0.8333, 0.1827], ["N", 0.5, 0.0, 0.1827], ["N", 0.6667, 0.3333, 0.1827], ["N", 0.8333, 0.6667, 0.1827], ["N", 0.8333, 0.1667, 0.1827], ["Ga", 0.0, 0.5, 0.2252], ["Ga", 0.1667, 0.8333, 0.2252], ["Ga", 0.0, 0.0, 0.2252], ["Ga", 0.1667, 0.3333, 0.2252], ["Ga", 0.3333, 0.6667, 0.2252], ["Ga", 0.3333, 0.1667, 0.2252], ["Ga", 0.5, 0.5, 0.2252], ["Ga", 0.6667, 0.8333, 0.2252], ["Ga", 0.5, 0.0, 0.2252], ["Ga", 0.6667, 0.3333, 0.2252], ["Ga", 0.8333, 0.6667, 0.2252], ["Ga", 0.8333, 0.1667, 0.2252], ["N", 0.1667, 0.6667, 0.239], ["N", 0.3333, 1.0, 0.239], ["N", 0.1667, 0.1667, 0.239], ["N", 0.3333, 0.5, 0.239], ["N", 0.5, 0.8333, 0.239], ["N", 0.5, 0.3333, 0.239], ["N", 0.6667, 0.6667, 0.239], ["N", 0.8333, 1.0, 0.239], ["N", 0.6667, 0.1667, 0.239], ["N", 0.8333, 0.5, 0.239], ["N", 0.0, 0.8333, 0.239], ["N", 1.0, 0.3333, 0.239], ["H", 0.3333, 1.0, 0.2611], ["H", 0.1667, 0.1667, 0.2611], ["H", 0.3333, 0.5, 0.2611], ["H", 0.5, 0.8333, 0.2611], ["H", 0.6667, 0.6667, 0.2611], ["H", 0.6667, 0.1667, 0.2611], ["H", 0.8333, 0.5, 0.2611], ["H", 0.0, 0.8333, 0.2611], ["H", 1.0, 0.3333, 0.2611], ["O", 0.6866, 0.9627, 0.9116], ["Mg", 0.9014, 0.9195, 0.6876], ["O", 0.6189, 0.0546, 0.7988], ["Mg", 0.5312, 0.286, 0.8303], ["O", 0.4363, 0.1127, 0.703], ["Mg", 0.8274, 0.0067, 0.9409], ["O", 0.6921, 0.1597, 0.7115], ["Mg", 0.4754, 0.2825, 0.7663], ["O", 0.5374, 0.6446, 0.8483], ["Si", 0.3255, 0.7859, 0.8907], ["O", 0.7952, 0.9817, 0.7461], ["Mg", 0.1189, 0.7488, 0.8414], ["Mg", 0.3634, 0.0932, 0.8837], ["O", 0.8975, 0.4575, 0.6487], ["Mg", 0.3924, 0.5433, 0.6728], ["Mg", 0.5206, 0.8659, 0.9382], ["Mg", 0.6161, 0.8072, 0.8822], ["O", 0.8031, 0.7245, 0.8574], ["O", 0.8442, 0.5674, 0.8968], ["Mg", 0.3941, 0.9465, 0.7765], ["O", 0.401, 0.9453, 0.9039], ["O", 0.8123, 0.3067, 0.9028], ["Si", 0.985, 0.1632, 0.6607], ["O", 0.9771, 0.0197, 0.6476], ["Mg", 0.487, 0.3263, 0.674], ["Mg", 0.0537, 0.4, 0.8315], ["O", 0.238, 0.5541, 0.689], ["Mg", 0.7743, 0.5003, 0.7841], ["Mg", 0.0551, 0.0133, 0.8829], ["O", 0.9353, 0.8633, 0.7657], ["O", 0.534, 0.3383, 0.9138], ["O", 0.12, 0.4436, 0.9072], ["Mg", 0.6893, 0.3667, 0.8842], ["O", 0.712, 0.4527, 0.6854], ["O", 0.6363, 0.4626, 0.7532], ["Si", 0.8111, 0.0362, 0.8354], ["O", 0.3373, 0.7934, 0.8549], ["O", 0.8551, 0.1844, 0.648], ["O", 0.2155, 0.0487, 0.9147], ["O", 0.4128, 0.7738, 0.7925], ["Mg", 0.6783, 0.6726, 0.9468], ["O", 0.3161, 0.3924, 0.904], ["Mg", 0.7941, 0.3263, 0.9437], ["O", 0.6449, 0.7328, 0.7627], ["O", 0.1534, 0.1013, 0.8109], ["O", 0.4753, 0.92, 0.7364], ["O", 0.4955, 0.9494, 0.6485], ["Si", 0.2495, 0.0632, 0.8308], ["Mg", 0.0216, 0.3195, 0.9403], ["Mg", 0.3509, 0.7482, 0.7132], ["O", 0.0335, 0.5485, 0.8483], ["Si", 0.5365, 0.0843, 0.7259], ["Si", 0.0381, 0.7962, 0.7731], ["O", 0.3393, 0.2049, 0.8515], ["Mg", 0.9596, 0.9344, 0.8111], ["O", 0.3656, 0.0334, 0.8152], ["Si", 0.1574, 0.3327, 0.8908], ["O", 0.9905, 0.4793, 0.9584], ["Mg", 0.3126, 0.5287, 0.9317], ["O", 0.5076, 0.7638, 0.6904], ["O", 0.7833, 0.9382, 0.8075], ["O", 0.1739, 0.5814, 0.7395], ["Si", 0.3229, 0.3686, 0.7317], ["O", 0.839, 0.6701, 0.6469], ["O", 0.9235, 0.8437, 0.9057], ["O", 0.1909, 0.3473, 0.9594], ["O", 0.9416, 0.121, 0.694], ["Mg", 0.5496, 0.5453, 0.779], ["O", 0.3074, 0.2226, 0.7418], ["O", 0.981, 0.6532, 0.6899], ["O", 0.42, 0.7175, 0.9031], ["O", 0.1673, 0.8398, 0.9605], ["O", 0.4836, 0.468, 0.6479], ["Mg", 0.6258, 0.8936, 0.778], ["O", 0.4903, 0.0008, 0.9603], ["O", 0.1702, 0.9459, 0.8569], ["O", 0.1596, 0.8526, 0.6486], ["Mg", 0.2855, 0.585, 0.7738], ["O", 0.1645, 0.3356, 0.7235], ["Si", 0.8499, 0.5566, 0.6666], ["O", 0.9325, 0.027, 0.8527], ["Si", 0.8148, 0.6942, 0.8918], ["O", 0.9668, 0.3925, 0.7097], ["Mg", 0.0171, 0.8605, 0.9422], ["O", 0.0442, 0.8044, 0.8083], ["Mg", 0.3768, 0.6645, 0.8291], ["Mg", 0.686, 0.1098, 0.888], ["Mg", 0.3698, 0.0019, 0.6677], ["Mg", 0.3316, 0.9977, 0.9404], ["O", 0.1919, 0.8873, 0.7587], ["Mg", 0.8595, 0.1686, 0.7324], ["Mg", 0.1491, 0.6649, 0.9453], ["O", 0.7077, 0.3262, 0.8071], ["Si", 0.5245, 0.8195, 0.6581], ["Mg", 0.2467, 0.0314, 0.7267], ["O", 0.3788, 0.493, 0.7554], ["O", 0.8516, 0.6966, 0.9606], ["Si", 0.5152, 0.3416, 0.9483], ["O", 0.6134, 0.4576, 0.8569], ["O", 0.4359, 0.4323, 0.7041], ["O", 0.5161, 0.4861, 0.9596], ["O", 0.6754, 0.8561, 0.6454], ["Mg", 0.4963, 0.4673, 0.8876], ["O", 0.0059, 0.0205, 0.9596], ["O", 0.8453, 0.1832, 0.9593], ["Mg", 0.1857, 0.1782, 0.9388], ["O", 0.9495, 0.6319, 0.7636], ["Si", 0.1362, 0.4601, 0.7138], ["O", 0.2361, 0.4839, 0.8105], ["O", 0.8497, 0.2623, 0.769], ["O", 0.7064, 0.606, 0.8075], ["O", 0.083, 0.9299, 0.6975], ["O", 0.6634, 0.8312, 0.9609], ["Mg", 0.9959, 0.5156, 0.8893], ["Mg", 0.9857, 0.5632, 0.7295], ["O", 0.1663, 0.7035, 0.9033], ["O", 0.0558, 0.1851, 0.9082], ["Si", 0.7547, 0.2129, 0.7974], ["Si", 0.6622, 0.6079, 0.8399], ["O", 0.403, 0.1688, 0.6465], ["O", 0.6557, 0.654, 0.9043], ["O", 0.2543, 0.8372, 0.6967], ["O", 0.8583, 0.204, 0.8254], ["Si", 0.1127, 0.8152, 0.6826], ["O", 0.1306, 0.298, 0.6496], ["O", 0.3985, 0.6788, 0.6421], ["O", 0.3693, 0.2044, 0.9606], ["O", 0.5639, 0.1696, 0.865], ["Si", 0.7916, 0.8351, 0.7468], ["Mg", 0.8139, 0.285, 0.6806], ["Mg", 0.6476, 0.5561, 0.7172], ["O", 0.5064, 0.1365, 0.7566], ["Mg", 0.267, 0.3161, 0.8206], ["O", 0.6487, 0.3404, 0.9633], ["O", 0.6654, 0.9774, 0.8547], ["O", 0.1497, 0.3266, 0.8566], ["Mg", 0.5073, 0.9992, 0.8363], ["O", 0.447, 0.3604, 0.8019], ["O", 0.3275, 0.6733, 0.9587], ["O", 0.7898, 0.7641, 0.7153]]}, "structure_after_r2scan": {"lattice_angstrom": [[9.567, 5.524, 0.0], [-9.567, 5.524, 0.0], [0.0, 0.0, 46.138]], "sites_fractional": [["Ga", 0.9951, 0.4956, 0.6087], ["Ga", 0.161, 0.8307, 0.6089], ["Ga", 0.9989, 0.9998, 0.6086], ["Ga", 0.1637, 0.3276, 0.6097], ["Ga", 0.3358, 0.6645, 0.6055], ["Ga", 0.3408, 0.1659, 0.6106], ["Ga", 0.4973, 0.4979, 0.6096], ["Ga", 0.67, 0.8354, 0.6064], ["Ga", 0.4968, 0.9905, 0.6087], ["Ga", 0.663, 0.3319, 0.6014], ["Ga", 0.8286, 0.6654, 0.6074], ["Ga", 0.8335, 0.1668, 0.6082], ["N", 0.1638, 0.6641, 0.5956], ["N", 0.3318, 0.9941, 0.5951], ["N", 0.1713, 0.1638, 0.5957], ["N", 0.3279, 0.4922, 0.5941], ["N", 0.502, 0.8334, 0.5919], ["N", 0.4985, 0.3328, 0.593], ["N", 0.6634, 0.6647, 0.5941], ["N", 0.8355, 0.0035, 0.5932], ["N", 0.6636, 0.1628, 0.5955], ["N", 0.831, 0.4991, 0.593], ["N", 0.9965, 0.8325, 0.5945], ["N", 0.9996, 0.3331, 0.5943], ["Ga", 0.1662, 0.6667, 0.5525], ["Ga", 0.3331, 0.9995, 0.5527], ["Ga", 0.1678, 0.1665, 0.553], ["Ga", 0.3323, 0.4979, 0.5522], ["Ga", 0.5007, 0.8337, 0.551], ["Ga", 0.4978, 0.3334, 0.5512], ["Ga", 0.6657, 0.666, 0.5521], ["Ga", 0.834, 0.0004, 0.5516], ["Ga", 0.6663, 0.1642, 0.5516], ["Ga", 0.8344, 0.5014, 0.5509], ["Ga", 0.9998, 0.834, 0.5522], ["Ga", 0.0009, 0.3337, 0.5523], ["N", 0.0, 0.5, 0.538], ["N", 0.1667, 0.8333, 0.538], ["N", 0.0, 0.0, 0.538], ["N", 0.1667, 0.3333, 0.538], ["N", 0.3333, 0.6667, 0.538], ["N", 0.3333, 0.1667, 0.538], ["N", 0.5, 0.5, 0.538], ["N", 0.6667, 0.8333, 0.538], ["N", 0.5, 0.0, 0.538], ["N", 0.6667, 0.3333, 0.538], ["N", 0.8333, 0.6667, 0.538], ["N", 0.8333, 0.1667, 0.538], ["Ga", 0.0, 0.5, 0.4955], ["Ga", 0.1667, 0.8333, 0.4955], ["Ga", 0.0, 0.0, 0.4955], ["Ga", 0.1667, 0.3333, 0.4955], ["Ga", 0.3333, 0.6667, 0.4955], ["Ga", 0.3333, 0.1667, 0.4955], ["Ga", 0.5, 0.5, 0.4955], ["Ga", 0.6667, 0.8333, 0.4955], ["Ga", 0.5, 0.0, 0.4955], ["Ga", 0.6667, 0.3333, 0.4955], ["Ga", 0.8333, 0.6667, 0.4955], ["Ga", 0.8333, 0.1667, 0.4955], ["N", 0.1667, 0.6667, 0.4817], ["N", 0.3333, 1.0, 0.4817], ["N", 0.1667, 0.1667, 0.4817], ["N", 0.3333, 0.5, 0.4817], ["N", 0.5, 0.8333, 0.4817], ["N", 0.5, 0.3333, 0.4817], ["N", 0.6667, 0.6667, 0.4817], ["N", 0.8333, 1.0, 0.4817], ["N", 0.6667, 0.1667, 0.4817], ["N", 0.8333, 0.5, 0.4817], ["N", 0.0, 0.8333, 0.4817], ["N", 1.0, 0.3333, 0.4817], ["Ga", 0.1667, 0.6667, 0.4393], ["Ga", 0.3333, 1.0, 0.4393], ["Ga", 0.1667, 0.1667, 0.4393], ["Ga", 0.3333, 0.5, 0.4393], ["Ga", 0.5, 0.8333, 0.4393], ["Ga", 0.5, 0.3333, 0.4393], ["Ga", 0.6667, 0.6667, 0.4393], ["Ga", 0.8333, 1.0, 0.4393], ["Ga", 0.6667, 0.1667, 0.4393], ["Ga", 0.8333, 0.5, 0.4393], ["Ga", 0.0, 0.8333, 0.4393], ["Ga", 1.0, 0.3333, 0.4393], ["N", 0.0, 0.5, 0.4254], ["N", 0.1667, 0.8333, 0.4254], ["N", 0.0, 0.0, 0.4254], ["N", 0.1667, 0.3333, 0.4254], ["N", 0.3333, 0.6667, 0.4254], ["N", 0.3333, 0.1667, 0.4254], ["N", 0.5, 0.5, 0.4254], ["N", 0.6667, 0.8333, 0.4254], ["N", 0.5, 0.0, 0.4254], ["N", 0.6667, 0.3333, 0.4254], ["N", 0.8333, 0.6667, 0.4254], ["N", 0.8333, 0.1667, 0.4254], ["Ga", 0.0, 0.5, 0.383], ["Ga", 0.1667, 0.8333, 0.383], ["Ga", 0.0, 0.0, 0.383], ["Ga", 0.1667, 0.3333, 0.383], ["Ga", 0.3333, 0.6667, 0.383], ["Ga", 0.3333, 0.1667, 0.383], ["Ga", 0.5, 0.5, 0.383], ["Ga", 0.6667, 0.8333, 0.383], ["Ga", 0.5, 0.0, 0.383], ["Ga", 0.6667, 0.3333, 0.383], ["Ga", 0.8333, 0.6667, 0.383], ["Ga", 0.8333, 0.1667, 0.383], ["N", 0.1667, 0.6667, 0.3691], ["N", 0.3333, 1.0, 0.3691], ["N", 0.1667, 0.1667, 0.3691], ["N", 0.3333, 0.5, 0.3691], ["N", 0.5, 0.8333, 0.3691], ["N", 0.5, 0.3333, 0.3691], ["N", 0.6667, 0.6667, 0.3691], ["N", 0.8333, 1.0, 0.3691], ["N", 0.6667, 0.1667, 0.3691], ["N", 0.8333, 0.5, 0.3691], ["N", 0.0, 0.8333, 0.3691], ["N", 1.0, 0.3333, 0.3691], ["H", 0.3333, 1.0, 0.347], ["H", 0.1667, 0.1667, 0.347], ["H", 0.3333, 0.5, 0.347], ["H", 0.5, 0.8333, 0.347], ["H", 0.6667, 0.6667, 0.347], ["H", 0.6667, 0.1667, 0.347], ["H", 0.8333, 0.5, 0.347], ["H", 0.0, 0.8333, 0.347], ["H", 1.0, 0.3333, 0.347], ["Ga", 0.9983, 0.4959, 0.9993], ["Ga", 0.1676, 0.8358, 0.0009], ["Ga", 0.0007, 0.0032, 0.9997], ["Ga", 0.1723, 0.3374, 0.9992], ["Ga", 0.3347, 0.6698, 0.9987], ["Ga", 0.3369, 0.1704, 0.0022], ["Ga", 0.5017, 0.5007, 0.0017], ["Ga", 0.6658, 0.8342, 0.0007], ["Ga", 0.5014, 0.0019, 0.9992], ["Ga", 0.6669, 0.3352, 0.0038], ["Ga", 0.84, 0.6715, 0.9996], ["Ga", 0.8356, 0.1681, 0.9996], ["N", 0.1652, 0.6655, 0.0131], ["N", 0.335, 0.003, 0.0142], ["N", 0.1695, 0.1697, 0.0137], ["N", 0.3371, 0.5043, 0.0136], ["N", 0.4993, 0.8344, 0.0141], ["N", 0.5008, 0.3359, 0.0158], ["N", 0.6687, 0.667, 0.0138], ["N", 0.8337, 0.0015, 0.0138], ["N", 0.6691, 0.1681, 0.0141], ["N", 0.8362, 0.5025, 0.014], ["N", 0.0031, 0.8386, 0.0145], ["N", 0.0036, 0.3336, 0.0138], ["Ga", 0.1665, 0.6661, 0.0557], ["Ga", 0.3337, 0.0001, 0.0564], ["Ga", 0.1664, 0.167, 0.0561], ["Ga", 0.3334, 0.5008, 0.056], ["Ga", 0.4995, 0.8332, 0.056], ["Ga", 0.4998, 0.3338, 0.0576], ["Ga", 0.6674, 0.667, 0.0562], ["Ga", 0.8335, 0.0004, 0.0561], ["Ga", 0.667, 0.1657, 0.0563], ["Ga", 0.8349, 0.5015, 0.0563], ["Ga", 0.0004, 0.8343, 0.0563], ["Ga", 0.0005, 0.3334, 0.0559], ["N", 0.0, 0.5, 0.0702], ["N", 0.1667, 0.8333, 0.0702], ["N", 0.0, 0.0, 0.0702], ["N", 0.1667, 0.3333, 0.0702], ["N", 0.3333, 0.6667, 0.0702], ["N", 0.3333, 0.1667, 0.0702], ["N", 0.5, 0.5, 0.0702], ["N", 0.6667, 0.8333, 0.0702], ["N", 0.5, 0.0, 0.0702], ["N", 0.6667, 0.3333, 0.0702], ["N", 0.8333, 0.6667, 0.0702], ["N", 0.8333, 0.1667, 0.0702], ["Ga", 0.0, 0.5, 0.1126], ["Ga", 0.1667, 0.8333, 0.1126], ["Ga", 0.0, 0.0, 0.1126], ["Ga", 0.1667, 0.3333, 0.1126], ["Ga", 0.3333, 0.6667, 0.1126], ["Ga", 0.3333, 0.1667, 0.1126], ["Ga", 0.5, 0.5, 0.1126], ["Ga", 0.6667, 0.8333, 0.1126], ["Ga", 0.5, 0.0, 0.1126], ["Ga", 0.6667, 0.3333, 0.1126], ["Ga", 0.8333, 0.6667, 0.1126], ["Ga", 0.8333, 0.1667, 0.1126], ["N", 0.1667, 0.6667, 0.1265], ["N", 0.3333, 1.0, 0.1265], ["N", 0.1667, 0.1667, 0.1265], ["N", 0.3333, 0.5, 0.1265], ["N", 0.5, 0.8333, 0.1265], ["N", 0.5, 0.3333, 0.1265], ["N", 0.6667, 0.6667, 0.1265], ["N", 0.8333, 1.0, 0.1265], ["N", 0.6667, 0.1667, 0.1265], ["N", 0.8333, 0.5, 0.1265], ["N", 0.0, 0.8333, 0.1265], ["N", 1.0, 0.3333, 0.1265], ["Ga", 0.1667, 0.6667, 0.1689], ["Ga", 0.3333, 1.0, 0.1689], ["Ga", 0.1667, 0.1667, 0.1689], ["Ga", 0.3333, 0.5, 0.1689], ["Ga", 0.5, 0.8333, 0.1689], ["Ga", 0.5, 0.3333, 0.1689], ["Ga", 0.6667, 0.6667, 0.1689], ["Ga", 0.8333, 1.0, 0.1689], ["Ga", 0.6667, 0.1667, 0.1689], ["Ga", 0.8333, 0.5, 0.1689], ["Ga", 0.0, 0.8333, 0.1689], ["Ga", 1.0, 0.3333, 0.1689], ["N", 0.0, 0.5, 0.1827], ["N", 0.1667, 0.8333, 0.1827], ["N", 0.0, 0.0, 0.1827], ["N", 0.1667, 0.3333, 0.1827], ["N", 0.3333, 0.6667, 0.1827], ["N", 0.3333, 0.1667, 0.1827], ["N", 0.5, 0.5, 0.1827], ["N", 0.6667, 0.8333, 0.1827], ["N", 0.5, 0.0, 0.1827], ["N", 0.6667, 0.3333, 0.1827], ["N", 0.8333, 0.6667, 0.1827], ["N", 0.8333, 0.1667, 0.1827], ["Ga", 0.0, 0.5, 0.2252], ["Ga", 0.1667, 0.8333, 0.2252], ["Ga", 0.0, 0.0, 0.2252], ["Ga", 0.1667, 0.3333, 0.2252], ["Ga", 0.3333, 0.6667, 0.2252], ["Ga", 0.3333, 0.1667, 0.2252], ["Ga", 0.5, 0.5, 0.2252], ["Ga", 0.6667, 0.8333, 0.2252], ["Ga", 0.5, 0.0, 0.2252], ["Ga", 0.6667, 0.3333, 0.2252], ["Ga", 0.8333, 0.6667, 0.2252], ["Ga", 0.8333, 0.1667, 0.2252], ["N", 0.1667, 0.6667, 0.239], ["N", 0.3333, 1.0, 0.239], ["N", 0.1667, 0.1667, 0.239], ["N", 0.3333, 0.5, 0.239], ["N", 0.5, 0.8333, 0.239], ["N", 0.5, 0.3333, 0.239], ["N", 0.6667, 0.6667, 0.239], ["N", 0.8333, 1.0, 0.239], ["N", 0.6667, 0.1667, 0.239], ["N", 0.8333, 0.5, 0.239], ["N", 0.0, 0.8333, 0.239], ["N", 1.0, 0.3333, 0.239], ["H", 0.3333, 1.0, 0.2611], ["H", 0.1667, 0.1667, 0.2611], ["H", 0.3333, 0.5, 0.2611], ["H", 0.5, 0.8333, 0.2611], ["H", 0.6667, 0.6667, 0.2611], ["H", 0.6667, 0.1667, 0.2611], ["H", 0.8333, 0.5, 0.2611], ["H", 0.0, 0.8333, 0.2611], ["H", 1.0, 0.3333, 0.2611], ["O", 0.6839, 0.9572, 0.9114], ["Mg", 0.9055, 0.9194, 0.6877], ["O", 0.6144, 0.0474, 0.799], ["Mg", 0.5259, 0.2773, 0.8306], ["O", 0.4305, 0.0977, 0.7041], ["Mg", 0.8274, 0.0038, 0.9401], ["O", 0.6865, 0.1469, 0.7135], ["Mg", 0.4738, 0.2775, 0.7662], ["O", 0.5332, 0.6355, 0.8488], ["Si", 0.322, 0.7789, 0.8909], ["O", 0.7948, 0.9811, 0.7482], ["Mg", 0.1157, 0.7419, 0.8419], ["Mg", 0.3595, 0.0856, 0.884], ["O", 0.9416, 0.4797, 0.6468], ["Mg", 0.3863, 0.5356, 0.6719], ["Mg", 0.5188, 0.8637, 0.9378], ["Mg", 0.6131, 0.8006, 0.8822], ["O", 0.8005, 0.7177, 0.8578], ["O", 0.8422, 0.5617, 0.8972], ["Mg", 0.3876, 0.9367, 0.7773], ["O", 0.3975, 0.9375, 0.9044], ["O", 0.8094, 0.3003, 0.9026], ["Si", 0.9814, 0.1616, 0.6609], ["O", 0.9742, 0.0181, 0.6476], ["Mg", 0.502, 0.333, 0.6735], ["Mg", 0.0492, 0.3923, 0.8309], ["O", 0.2336, 0.545, 0.6892], ["Mg", 0.768, 0.4932, 0.7839], ["Mg", 0.0502, 0.0065, 0.8829], ["O", 0.9343, 0.8586, 0.7666], ["O", 0.5303, 0.3324, 0.9139], ["O", 0.1166, 0.4379, 0.9072], ["Mg", 0.6854, 0.3593, 0.8842], ["O", 0.7212, 0.4095, 0.6773], ["O", 0.6285, 0.4607, 0.7536], ["Si", 0.8044, 0.0264, 0.8353], ["O", 0.3337, 0.7865, 0.8552], ["O", 0.8508, 0.1828, 0.6483], ["O", 0.2112, 0.0419, 0.9152], ["O", 0.4092, 0.764, 0.7929], ["Mg", 0.6771, 0.6703, 0.9466], ["O", 0.3103, 0.3832, 0.9043], ["Mg", 0.793, 0.324, 0.9433], ["O", 0.6431, 0.723, 0.7607], ["O", 0.1476, 0.0917, 0.8115], ["O", 0.4711, 0.9079, 0.7377], ["O", 0.4935, 0.9462, 0.649], ["Si", 0.2439, 0.0542, 0.8314], ["Mg", 0.0195, 0.3154, 0.9405], ["Mg", 0.3457, 0.7391, 0.7135], ["O", 0.0323, 0.5417, 0.8481], ["Si", 0.5302, 0.0717, 0.7272], ["Si", 0.0351, 0.7887, 0.7737], ["O", 0.334, 0.1966, 0.8519], ["Mg", 0.9536, 0.9239, 0.8124], ["O", 0.3595, 0.0236, 0.816], ["Si", 0.1518, 0.3255, 0.8909], ["O", 0.9881, 0.4752, 0.9586], ["Mg", 0.3094, 0.5253, 0.9312], ["O", 0.505, 0.7567, 0.6908], ["O", 0.7755, 0.9256, 0.8079], ["O", 0.168, 0.5734, 0.7396], ["Si", 0.3202, 0.3638, 0.7312], ["O", 0.8328, 0.655, 0.6468], ["O", 0.9178, 0.838, 0.9062], ["O", 0.1893, 0.3441, 0.9595], ["O", 0.9404, 0.1181, 0.6942], ["Mg", 0.5419, 0.5375, 0.7817], ["O", 0.3063, 0.2194, 0.7416], ["O", 0.9738, 0.6458, 0.6904], ["O", 0.4164, 0.7104, 0.9033], ["O", 0.1651, 0.8353, 0.9607], ["O", 0.4846, 0.4672, 0.6477], ["Mg", 0.6192, 0.8864, 0.7777], ["O", 0.4876, 0.9966, 0.9605], ["O", 0.164, 0.9375, 0.8575], ["O", 0.1534, 0.8476, 0.6486], ["Mg", 0.2805, 0.5767, 0.7737], ["O", 0.1607, 0.3303, 0.7243], ["Si", 0.86, 0.5451, 0.6643], ["O", 0.9258, 0.0175, 0.8529], ["Si", 0.8114, 0.6876, 0.8922], ["O", 0.9607, 0.3839, 0.71], ["Mg", 0.0176, 0.8593, 0.9419], ["O", 0.0413, 0.7963, 0.8088], ["Mg", 0.3713, 0.6553, 0.8296], ["Mg", 0.6843, 0.1042, 0.8876], ["Mg", 0.3655, 0.9976, 0.668], ["Mg", 0.3289, 0.9927, 0.9405], ["O", 0.1879, 0.8792, 0.7589], ["Mg", 0.8583, 0.1666, 0.7335], ["Mg", 0.1453, 0.6601, 0.9452], ["O", 0.7007, 0.3184, 0.8074], ["Si", 0.522, 0.8153, 0.6587], ["Mg", 0.2455, 0.0266, 0.7276], ["O", 0.3835, 0.4942, 0.7541], ["O", 0.8507, 0.6952, 0.9607], ["Si", 0.5136, 0.3381, 0.9483], ["O", 0.6106, 0.4502, 0.8571], ["O", 0.4327, 0.4301, 0.7036], ["O", 0.5159, 0.4829, 0.9597], ["O", 0.6724, 0.8523, 0.6456], ["Mg", 0.4904, 0.4593, 0.8873], ["O", 0.0052, 0.018, 0.9597], ["O", 0.8429, 0.1792, 0.9593], ["Mg", 0.185, 0.1759, 0.9386], ["O", 0.9456, 0.625, 0.7642], ["Si", 0.1301, 0.4526, 0.7139], ["O", 0.2331, 0.4744, 0.8102], ["O", 0.8474, 0.2603, 0.7699], ["O", 0.7031, 0.6012, 0.808], ["O", 0.0844, 0.9246, 0.6977], ["O", 0.6615, 0.8282, 0.9609], ["Mg", 0.9927, 0.509, 0.8888], ["Mg", 0.9779, 0.5549, 0.7297], ["O", 0.1625, 0.6971, 0.9032], ["O", 0.05, 0.1784, 0.9086], ["Si", 0.7495, 0.2062, 0.7978], ["Si", 0.6595, 0.601, 0.8405], ["O", 0.4058, 0.1683, 0.6469], ["O", 0.6519, 0.6462, 0.9045], ["O", 0.2503, 0.8243, 0.6956], ["O", 0.8517, 0.1942, 0.8256], ["Si", 0.1089, 0.8064, 0.6827], ["O", 0.1274, 0.2947, 0.6493], ["O", 0.3949, 0.6762, 0.6424], ["O", 0.3679, 0.2018, 0.9608], ["O", 0.5597, 0.162, 0.8653], ["Si", 0.7962, 0.8378, 0.7475], ["Mg", 0.7978, 0.273, 0.6821], ["Mg", 0.6129, 0.5873, 0.7257], ["O", 0.4975, 0.1258, 0.7574], ["Mg", 0.2602, 0.3057, 0.8208], ["O", 0.647, 0.3364, 0.9633], ["O", 0.6592, 0.9682, 0.8547], ["O", 0.1439, 0.3191, 0.8567], ["Mg", 0.5031, 0.9915, 0.8365], ["O", 0.4409, 0.3519, 0.8024], ["O", 0.3235, 0.669, 0.9588], ["O", 0.7918, 0.7703, 0.7156]]}, "definitions": "The barrier for holes is the channel's valence edge less the insulator's, and that for electrons is the insulator's conduction edge less the channel's. By our own rule, the glass's valence edge passes over one filled level for every 20 anions, which in oxides usually puts it 0.2 to 0.7 eV under the highest, and with nitrogen can put it further. Its conduction edge passes over up to as many empty levels that are spread over fewer than ten atoms.", "run_times": ["r²SCAN and HSE06 on the channel's crystal (4 atoms): 11 s on 16 vCPUs (Intel Xeon).", "melt, quench and vibrations of the glass with PET-MAD, 6 runs (124 atoms): 2,793 to 3,827 s each on 4 vCPUs (AMD EPYC).", "r²SCAN relaxation of the glass in the DFT code, 6 runs (124 atoms): 147 to 289 s each on 16 vCPUs (AMD EPYC, Intel Xeon).", "levels of the glass in the DFT code, once with HSE06 and twice with dielectric-dependent PBE0, 6 runs (124 atoms): 283 to 440 s each on 16 vCPUs (AMD EPYC, Intel Xeon).", "melt and quench of the insulator on the channel with PET-MAD, 10 runs (308 atoms): 787 to 2,483 s each on 16 vCPUs (AMD EPYC, Intel Xeon).", "r²SCAN relaxation of the stack in the DFT code, 10 runs (398 atoms): 310 to 1,416 s each on 16 vCPUs (AMD EPYC, Intel Xeon)."]}